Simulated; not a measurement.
{"formula": "Sr3Pt2Bi4", "space_group": "C2/m", "property": "electric field gradients and quadrupole couplings", "method": {"name": "r²SCAN+rVV10", "program": "dft", "known_error": "These runs use's own PAW data, which differ from the ground state's."}, "notes": ["Spin–orbit coupling is left out, which can move the gradients at and beside Pt and Bi. In our tests it moved some heavy elements' by next to nothing, and Bi's in Bi₂Se₃ by over half.", "We haven't compared a gradient at Pt with measurement, so the known error doesn't cover it."], "caution": "Some of these results are doubtful; see the notes after them.", "structure": {"cell": {"a": 11.894, "b": 4.719, "c": 9.514, "beta": 99.53}, "sites": [["Sr", "2a", 0, 0, 0], ["Sr", "4i", 0.3802, 0, 0.3039], ["Pt", "4i", 0.2894, 0, 0.5833], ["Bi", "4i", 0.089, 0, 0.3741], ["Bi", "4i", 0.2929, 0, 0.8933]], "relaxed_in": "r²SCAN+rVV10", "starting_structure": "a calculated one from the Alexandria database"}, "values": {"sites": {"Sr1": {"Vzz_1e21_V_per_m2": 3.84, "asymmetry": 0.76, "isotope": "87Sr", "quadrupole_coupling_size_MHz": 28.3, "highest_NQR_line_MHz": 4.49}, "Sr2": {"Vzz_1e21_V_per_m2": 1.4, "asymmetry": 0.1, "isotope": "87Sr", "quadrupole_coupling_size_MHz": 10.3, "highest_NQR_line_MHz": 1.71}, "Pt": {"Vzz_1e21_V_per_m2": 18.7, "asymmetry": 0.48}, "Bi1": {"Vzz_1e21_V_per_m2": 33.3, "asymmetry": 0.96, "Vzz_axis": "at 75° to its shortest bond (to Pt)", "isotope": "209Bi", "quadrupole_coupling_size_MHz": 340, "highest_NQR_line_MHz": 52.2}, "Bi2": {"Vzz_1e21_V_per_m2": -76.9, "asymmetry": 0.93, "Vzz_axis": "at 68° to its shortest bond (to Pt)", "isotope": "209Bi", "quadrupole_coupling_size_MHz": 784, "highest_NQR_line_MHz": 121}}}, "ground_state": {"method": "r²SCAN+rVV10", "program": "dft", "energy_above_hull_meV_per_atom": 68, "magnetic_order": "none"}, "notes_on_the_results": {"notes": ["The gradients are for atoms at rest. Vzz is the tensor's principal value of largest size. A coupling is the size of eQVzz/h, for the isotope's tabulated quadrupole moment Q (Stone, IAEA, INDC(NDS)-0833, 2021, and for Bi arXiv:2503.19488). A site's number counts its element's sites in the structure's order.", "By Löwdin's projections in the DFT code, Bi1's p orbital along the axis of Vzz holds 1.06 electrons, and the two across it 1.19 each on average; Bi2's p orbital along the axis of Vzz holds 1.39 electrons, and the two across it 1.04 each on average. These counts move charge from anions to cations, so they compare only between sites with like neighbours, and to about 0.03 electron. In our tests such counts followed large changes of a gradient, but not always those of about 10%.", "The gradient at Pt is what is left of large parts that cancel.", "At Sr1, Sr2 and Pt, a coarser mesh of k-points may change the gradient by up to a quarter, or by 0.04 × 10²¹ V/m² where it is small.", "Where the asymmetry is near 1, Vzz's sign and axis say little."]}, "run_times": {"this_property": ["r²SCAN+rVV10 single point with electric field gradients (9 atoms, 1,620 k-points): 26 s on 16 vCPUs (Intel Xeon).", "r²SCAN+rVV10 single point with electric field gradients on a coarser k-mesh as a check (9 atoms, 768 k-points): 1.7 min on 4 vCPUs (Intel Xeon).", "r²SCAN+rVV10 single point (9 atoms, 432 k-points): 18 s on 16 vCPUs (AMD EPYC).", "Together these used 19 vCPU-minutes."]}}